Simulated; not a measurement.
{"formula": "Ba2TiO4", "space_group": "P2_1/c", "property": "relaxed structure and ground state", "method": {"name": "optB86b-vdW", "program": "VASP 6.6.1", "in_general": "The crystal is relaxed with density functional theory in VASP, a plane-wave PAW code, using optB86b-vdW, a nonlocal van der Waals functional, with spin. DFT starts from a learned potential's guess (PET-MAD or PET-OMat) where that lies near the starting structure, and from the starting structure too where the guess goes far. A few collinear magnetic orders are tried wherever a moment survives, and the relaxation keeps the starting symmetry unless such an order lowers it. All this is at 0 K, for perfectly ordered crystals, without zero-point energy, spin–orbit coupling or a Hubbard U. VASP gives the energies, forces and stresses, and our own optimiser moves the atoms and the cell, with the stress corrected for the finite cutoff."}, "structure": {"cell": {"a": 6.116, "b": 7.662, "c": 11.825, "beta": 117.47}, "sites": [["Ba", "4e", 0.0261, 0, 0.3014], ["Ba", "4e", 0.3079, 0.1576, 0.0752], ["Ti", "4e", 0.343, 0.7202, 0.0826], ["O", "4e", 0.1406, 0.6741, 0.6373], ["O", "4e", 0.2568, 0.6815, 0.4263], ["O", "4e", 0.2808, 0.0106, 0.5668], ["O", "4e", 0.3321, 0.2374, 0.8117]], "relaxed_in": "optB86b-vdW", "starting_structure": "a measured one from the Crystallography Open Database", "before_relaxation": {"space_group": "P2_1/c", "cell": {"a": 6.096, "b": 7.681, "c": 11.902, "beta": 117.77}, "sites": [["Ba", "4e", 0.0285, 0.0002, 0.3006], ["Ba", "4e", 0.31, 0.1588, 0.0754], ["Ti", "4e", 0.3413, 0.7202, 0.0824], ["O", "4e", 0.1445, 0.6757, 0.6396], ["O", "4e", 0.2505, 0.6801, 0.4267], ["O", "4e", 0.2872, 0.0066, 0.569], ["O", "4e", 0.3333, 0.2366, 0.8143]]}}, "values": {"volume_Å3_per_atom": 17.56, "density_g_per_cm3": 5.22, "formation_energy_eV_per_atom": -3.23, "band_gap_eV": 4.29, "least_direct_gap_eV": 4.42, "magnetic_order": "none"}, "measured": ["Measured at an unlisted temperature: a = 6.096 Å, b = 7.681 Å, c = 11.902 Å and β = 117.77° (Wu and Brown, Acta Crystallographica B 29, 2009, 1973; COD 2107242). The relaxed volume is 0.3% smaller. In the measured cell, the relaxed fractional coordinates put every atom within 0.05 Å of its measured place."], "notes_on_the_results": {"notes": ["Relaxed Ba₂TiO₄: space group P2_1/c, 28 atoms in the primitive cell, 17.56 Å³ per atom, 5.22 g/cm³", "Neighbours: Ba1 has 8 O at 2.68 to 2.94 Å. Ba2 has 8 O at 2.55 to 3.45 Å and 1 Ti at 3.36 Å [1 more O at 3.62 Å]. Ti has 4 O (1 at 1.80, 1 at 1.82 and 2 at 1.83 Å) [TiO₄ tetrahedron, angles 104 to 112°]. O1 has 1 Ti at 1.83 Å and 4 Ba at 2.70 to 2.96 Å. O2 has 1 Ti at 1.83 Å and 5 Ba (4 at 2.68 to 3.07 and 1 at 3.45 Å). O3 has 1 Ti at 1.80 Å and 3 Ba (1 at 2.55, 1 at 2.79 and 1 at 2.94 Å). O4 has 1 Ti at 1.82 Å and 4 Ba (3 at 2.68 to 2.85 and 1 at 3.25 Å). The shortest Ba–Ba distance is 3.90 Å.", "Formation energy: −3.230 eV per atom, from bcc Ba (space group Im-3m), ω-Ti (space group P6/mmm; optB86b-vdW puts this form 11 meV per atom lower than hcp Ti) and O₂ molecules.", "Magnetism: no moments survive from a start with parallel spins.", "Band gap (optB86b-vdW): 4.29 eV, indirect, from the zone-boundary point k = (0.5, 0, 0) to Γ. The least direct gap is 4.42 eV, at Γ. Here k is in the reciprocal axes of the conventional cell."]}, "run_times": {"this_calculation": ["VASP, optB86b-vdW single point, 2 runs (28 atoms): 3.4 min (12 k-points, spin-polarised, light settings) and 3.8 min (40 k-points) on 32 vCPUs (AMD EPYC).", "The learned potential PET-OMat, finite-difference Hessian to precondition DFT's relaxation (28 atoms): 11 s on 4 vCPUs (AMD EPYC).", "VASP, optB86b-vdW relaxation (28 atoms, 12 k-points, 5 steps): 6.2 min on 32 vCPUs (AMD EPYC).", "VASP, optB86b-vdW single point with band energies (28 atoms, 24 k-points, bands at 104 k-points): 21 min on 32 vCPUs (AMD EPYC).", "Together these used 18 vCPU-hours."]}}